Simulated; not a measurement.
{"material": "amorphous SiO₂/largely crystalline HfO₂ with an oxide layer of 50% Dy and 50% Pa", "family": "dipole layers between amorphous silica and largely crystalline hafnia", "design": {"dopant": "Dy", "codopant": "Pa", "share": 50}, "added_cations_1e14_per_cm2": {"Dy": 3.63, "Pa": 3.63}, "method": "Learned potentials made this structure. NEP89 quenched the two films, and PET-MAD relaxed them, and then, with every mass set to 25 u, melted the middle of the stack at 5000 K, held it at 3200 K for 4.5 ps, cooled it to 1400 K in 9 ps and then to 100 K, and relaxed it. r²SCAN in our DFT code at 500 eV (PAW, Γ point, dipole correction) then relaxed it for up to 12 steps, towards 0.12 eV/Å. Atoms tagged 0 stayed where the potentials put them, and those tagged 2 moved as one body. The undoped stacks' and crystalline oxides' values were calculated beforehand in our DFT code, with the same PAW files. A threshold shift is the vacuum step of a blank, which is the same stack with a layer of HfO₂, less this stack's. The learned potential is poor for open 4f shells, so it melted Y in place of Dy, and only the DFT relaxation tells the two apart. There Dy is trivalent, with its 4f electrons held in the core, so their levels are left out of the gap.", "check_against_measurements": "This method missed its check: for six elements, differences between mean shifts were 0.32 V off, where 0.25 was allowed and predicting no change gives 0.44. That supports a large change's direction, and not its size. The other quantities are unchecked. Measured with Dy alone, in other stacks: about −0.25 V from a 1 nm cap, of which an unknown share reached the interface (Van Elshocht et al., Journal of Vacuum Science and Technology B 27, 209, 2009). No measured shift was compared for Pa.", "limits": "There is no silicon channel, gate metal or fixed charge, and the layer was put at the interface by hand. The potentials have no explicit long-range electrostatics. PET-MAD's energies favour large dipoles more than r²SCAN's do, so it probably exaggerates differences between layers. The slab's free faces can set its gap. The melt's height is fixed by an assumed volume for each oxide, which the added thickness mostly repeats.", "note": "This is one small glass. Its step scatters from glass to glass by 0.6 to 1.2 V, depending on the layer, so only the mean of many is a prediction. A state's shares are as our DFT code divides it among the atoms, and another division would give other shares.", "caution": "Some of these results are doubtful; see the notes after them.", "zero_of_the_shifts": "The blank only adds HfO₂ to HfO₂, which should shift nothing, yet its vacuum step lies 0.26 ± 0.05 V from that of the stack with no layer, for an unknown cause. So the zero of these shifts is unsure by about that much, and those from the blank were mostly more negative than the measured ones. This layer's mean shift is negative from the blank and positive from the stack with no layer, so the calculation doesn't show which way it moves a threshold.", "threshold_shift_of_all_cells_V": {"mean": -0.192, "standard_error": 0.068, "cells": 128, "mean_from_the_stack_with_no_layer": 0.073}, "r2SCAN": {"vacuum_step_hafnia_less_silica_eV": -1.365, "slab_gap_eV": 2.962, "highest_filled_state_shares": {"O": 0.89, "Si": 0.01, "Hf": 0.01, "Pa": 0.08, "Dy": 0.01}, "lowest_empty_state_shares": {"O": 0.1, "Si": 0.0, "Hf": 0.01, "Pa": 0.89, "Dy": 0.0}, "threshold_shift_V": -0.476, "largest_force_left_eV_per_angstrom": 0.119, "dopants": {"Dy": {"effective_coordination_number": 4.99, "oxygen_bond_angstrom": 2.241, "share_of_its_oxygens_on_Si": 0.67, "share_of_its_oxygens_on_Hf": 0.52}, "Pa": {"effective_coordination_number": 5.29, "oxygen_bond_angstrom": 2.188, "share_of_its_oxygens_on_Si": 0.14, "share_of_its_oxygens_on_Hf": 0.76}}, "Si_O_Si_bridges": 41, "oxygens_on_one_Si": 14, "O_O_bonds": 0}, "structure_from_the_learned_potentials": {"cell_angstrom": [10.5, 10.5, 30.0], "elements": "O Si O Si O O Si Si O Si O Si O O O O Si O O O O Si Si O O O Si O O O O O Si O O O O Si O O O O Si O O Si Si Si O O O Si O O Si O O O O O O Si Si O O O O O Si Si Si Si O Hf O O Hf O O O Hf Hf O O O Hf O Hf O Hf O O Hf O O O O Hf O O O O O Hf Hf O O Hf Hf O O Hf Hf O Hf O O Hf O O O O O O O O Hf O Hf O Hf O O O O O O Hf O O O Hf Hf Hf O Pa Pa O O Dy Pa Dy Pa Dy O O O O O O Dy O O O O O O O", "tags": "001110000111110001010111100110010101011101101011111100110110000000000011112222222112121111212222121111112121222222222121111222211122121211112111111111111111111111111111", "positions_angstrom": [[10.264, 2.8, 5.646], [2.263, 7.018, 7.191], [3.751, 6.054, 14.003], [7.023, 10.207, 12.488], [3.26, 7.009, 11.544], [3.798, 2.827, 8.436], [10.419, 5.594, 7.686], [8.931, 3.667, 6.155], [3.517, 6.931, 6.188], [2.634, 6.76, 13.045], [4.664, 1.126, 10.311], [3.81, 2.462, 10.017], [6.936, 3.116, 10.73], [3.957, 9.026, 10.018], [2.628, 7.058, 8.771], [5.298, 7.05, 8.012], [6.586, 6.3, 8.604], [8.747, 3.106, 12.714], [7.691, 7.498, 8.669], [9.0, 6.478, 10.737], [1.378, 5.684, 7.008], [10.149, 2.848, 13.724], [6.231, 0.786, 15.415], [9.296, 2.525, 10.196], [0.382, 0.451, 11.025], [4.754, 1.205, 6.494], [3.985, 2.627, 6.831], [6.094, 9.703, 11.25], [0.678, 2.741, 12.436], [5.816, 10.239, 8.465], [1.142, 0.468, 6.277], [6.317, 0.344, 13.796], [9.658, 3.0, 8.716], [2.11, 0.574, 12.926], [2.437, 2.69, 6.283], [3.959, 2.443, 20.926], [10.167, 6.987, 8.463], [5.929, 4.385, 11.019], [4.441, 3.744, 10.785], [5.398, 2.201, 15.454], [7.506, 3.908, 5.369], [1.417, 8.482, 10.713], [5.152, 10.119, 10.0], [3.308, 9.922, 7.587], [7.929, 8.95, 12.932], [5.055, 7.336, 6.424], [0.427, 9.627, 10.123], [9.062, 7.502, 9.536], [6.225, 5.627, 10.024], [7.968, 0.821, 11.775], [9.436, 9.016, 9.979], [8.498, 7.973, 14.071], [1.452, 8.335, 6.683], [1.031, 9.946, 8.683], [2.845, 7.867, 10.214], [2.346, 2.167, 10.616], [5.306, 8.948, 6.201], [5.636, 5.48, 15.902], [6.155, 4.788, 12.527], [5.923, 6.235, 5.559], [10.247, 4.506, 8.869], [1.723, 9.815, 7.261], [6.281, 4.722, 6.13], [6.855, 5.044, 7.619], [4.933, 3.802, 6.202], [8.547, 2.899, 7.538], [9.44, 5.187, 6.465], [0.447, 2.175, 8.131], [0.943, 2.064, 6.562], [4.836, 10.209, 7.159], [1.461, 1.441, 11.777], [8.184, 2.338, 11.368], [2.607, 0.769, 15.751], [0.338, 9.055, 18.463], [0.625, 6.466, 24.568], [0.619, 8.908, 24.629], [9.374, 2.52, 24.206], [2.37, 6.515, 22.609], [4.12, 6.465, 24.566], [2.371, 1.268, 22.625], [2.37, 7.761, 24.198], [3.652, 5.983, 16.11], [7.686, 0.055, 20.968], [9.371, 9.24, 22.816], [7.376, 7.968, 20.68], [5.873, 2.52, 24.207], [0.332, 7.838, 20.755], [5.734, 1.542, 20.518], [7.889, 4.328, 17.251], [2.194, 7.285, 20.27], [5.868, 6.519, 22.608], [2.004, 2.697, 19.335], [0.624, 5.103, 23.091], [2.371, 3.986, 22.81], [7.622, 8.908, 24.631], [0.622, 3.665, 24.626], [1.233, 7.17, 18.367], [9.371, 7.764, 24.199], [6.45, 5.77, 18.827], [4.177, 7.76, 19.885], [6.352, 8.268, 18.048], [9.678, 6.204, 16.448], [4.216, 10.491, 20.995], [9.097, 6.858, 20.493], [4.121, 10.354, 23.107], [0.576, 0.53, 20.936], [9.374, 6.516, 22.612], [0.28, 6.469, 14.698], [7.623, 10.356, 23.109], [5.873, 3.99, 22.812], [7.623, 1.223, 24.584], [2.372, 2.518, 24.207], [0.621, 10.355, 23.108], [9.375, 3.986, 22.808], [7.625, 5.102, 23.088], [0.625, 1.221, 24.584], [4.12, 8.906, 24.627], [9.228, 1.361, 20.479], [4.123, 1.22, 24.583], [3.363, 4.591, 17.708], [9.202, 2.628, 18.904], [7.546, 2.568, 20.813], [1.926, 5.326, 19.963], [5.873, 9.244, 22.82], [7.625, 3.665, 24.622], [5.872, 1.272, 22.625], [5.871, 7.762, 24.198], [0.391, 10.091, 16.825], [7.575, 9.383, 19.231], [10.202, 1.561, 14.666], [4.121, 5.102, 23.09], [2.37, 9.241, 22.816], [7.59, 5.342, 21.001], [9.372, 1.267, 22.626], [9.024, 7.94, 18.669], [7.62, 6.468, 24.562], [4.35, 5.296, 20.997], [3.572, 3.964, 19.684], [1.65, 5.813, 16.016], [5.63, 3.201, 19.189], [4.121, 3.663, 24.623], [7.577, 3.983, 19.306], [2.512, 0.961, 20.334], [5.769, 6.676, 20.478], [3.714, 7.789, 16.867], [4.461, 9.419, 17.981], [3.165, 2.373, 16.681], [0.783, 3.186, 16.954], [10.25, 4.338, 14.304], [1.174, 10.048, 14.589], [0.675, 5.02, 17.873], [9.557, 1.484, 16.912], [7.473, 6.31, 16.886], [9.863, 5.124, 12.012], [9.516, 5.291, 19.33], [6.067, 0.222, 18.951], [9.957, 8.454, 14.641], [1.939, 7.903, 14.025], [3.296, 3.784, 15.223], [3.566, 0.913, 18.38], [5.263, 4.078, 14.283], [1.245, 5.882, 12.835], [7.673, 0.903, 16.112], [8.974, 6.49, 13.536], [2.111, 9.434, 19.377], [5.27, 10.22, 16.206], [9.278, 0.008, 18.882], [7.467, 7.756, 15.299]]}, "structure_after_r2SCAN": {"cell_angstrom": [10.5, 10.5, 30.0], "elements": "O Si O Si O O Si Si O Si O Si O O O O Si O O O O Si Si O O O Si O O O O O Si O O O O Si O O O O Si O O Si Si Si O O O Si O O Si O O O O O O Si Si O O O O O Si Si Si Si O Hf O O Hf O O O Hf Hf O O O Hf O Hf O Hf O O Hf O O O O Hf O O O O O Hf Hf O O Hf Hf O O Hf Hf O Hf O O Hf O O O O O O O O Hf O Hf O Hf O O O O O O Hf O O O Hf Hf Hf O Pa Pa O O Dy Pa Dy Pa Dy O O O O O O Dy O O O O O O O", "tags": "001110000111110001010111100110010101011101101011111100110110000000000011112222222112121111212222121111112121222222222121111222211122121211112111111111111111111111111111", "positions_angstrom": [[10.264, 2.8, 5.646], [2.263, 7.018, 7.191], [3.836, 5.974, 13.864], [7.073, 10.123, 12.383], [3.323, 6.979, 11.456], [3.798, 2.827, 8.436], [10.419, 5.594, 7.686], [8.931, 3.667, 6.155], [3.517, 6.931, 6.188], [2.7, 6.671, 12.932], [4.692, 1.131, 10.324], [3.831, 2.46, 10.011], [6.936, 3.094, 10.657], [3.921, 9.067, 9.992], [2.628, 7.058, 8.771], [5.298, 7.05, 8.012], [6.586, 6.3, 8.604], [8.731, 3.033, 12.687], [7.691, 7.498, 8.669], [9.012, 6.422, 10.696], [1.378, 5.684, 7.008], [10.157, 2.785, 13.633], [6.286, 0.669, 15.318], [9.32, 2.553, 10.204], [0.367, 0.435, 11.006], [4.754, 1.205, 6.494], [3.985, 2.627, 6.831], [6.096, 9.628, 11.192], [0.682, 2.717, 12.348], [5.816, 10.239, 8.465], [1.142, 0.468, 6.277], [6.387, 0.224, 13.715], [9.658, 3.0, 8.716], [2.192, 0.561, 12.814], [2.437, 2.69, 6.283], [4.034, 2.396, 20.731], [10.167, 6.987, 8.463], [5.951, 4.372, 10.989], [4.453, 3.736, 10.802], [5.46, 2.09, 15.343], [7.506, 3.908, 5.369], [1.424, 8.47, 10.719], [5.145, 10.119, 9.985], [3.308, 9.922, 7.587], [8.022, 8.876, 12.758], [5.055, 7.336, 6.424], [0.425, 9.604, 10.116], [9.057, 7.484, 9.535], [6.208, 5.625, 10.01], [7.955, 0.779, 11.659], [9.438, 8.991, 9.989], [8.578, 7.872, 13.878], [1.452, 8.335, 6.683], [1.031, 9.946, 8.683], [2.853, 7.88, 10.185], [2.348, 2.155, 10.546], [5.306, 8.948, 6.201], [5.708, 5.479, 15.795], [6.274, 4.765, 12.48], [5.923, 6.235, 5.559], [10.247, 4.506, 8.869], [1.723, 9.815, 7.261], [6.281, 4.722, 6.13], [6.855, 5.044, 7.619], [4.933, 3.802, 6.202], [8.547, 2.899, 7.538], [9.44, 5.187, 6.465], [0.447, 2.175, 8.131], [0.943, 2.064, 6.562], [4.836, 10.209, 7.159], [1.478, 1.422, 11.703], [8.164, 2.309, 11.322], [2.646, 0.648, 15.587], [0.402, 8.944, 18.261], [0.693, 6.426, 24.322], [0.688, 8.868, 24.384], [9.443, 2.48, 23.961], [2.439, 6.476, 22.364], [4.189, 6.425, 24.321], [2.44, 1.228, 22.38], [2.439, 7.722, 23.953], [3.698, 5.906, 15.942], [7.762, 0.012, 20.724], [9.439, 9.2, 22.571], [7.461, 7.927, 20.471], [5.942, 2.48, 23.961], [0.387, 7.818, 20.509], [5.801, 1.485, 20.279], [7.905, 4.292, 17.031], [2.252, 7.217, 20.062], [5.937, 6.48, 22.363], [2.019, 2.679, 19.198], [0.692, 5.063, 22.846], [2.44, 3.946, 22.564], [7.691, 8.868, 24.386], [0.69, 3.625, 24.38], [1.298, 7.068, 18.177], [9.44, 7.724, 23.954], [6.52, 5.709, 18.632], [4.23, 7.717, 19.669], [6.388, 8.182, 17.892], [9.764, 6.092, 16.332], [4.278, 10.438, 20.741], [9.157, 6.798, 20.261], [4.19, 10.315, 22.862], [0.644, 0.445, 20.692], [9.443, 6.476, 22.367], [0.336, 6.364, 14.572], [7.691, 10.316, 22.864], [5.942, 3.951, 22.566], [7.692, 1.183, 24.339], [2.441, 2.478, 23.962], [0.69, 10.315, 22.862], [9.444, 3.946, 22.562], [7.694, 5.062, 22.843], [0.694, 1.181, 24.338], [4.188, 8.866, 24.382], [9.31, 1.305, 20.241], [4.192, 1.18, 24.337], [3.387, 4.504, 17.532], [9.296, 2.578, 18.662], [7.62, 2.508, 20.564], [1.949, 5.255, 19.777], [5.941, 9.204, 22.574], [7.694, 3.625, 24.376], [5.941, 1.232, 22.38], [5.94, 7.722, 23.953], [0.452, 9.959, 16.616], [7.642, 9.337, 19.008], [10.227, 1.465, 14.521], [4.19, 5.062, 22.845], [2.439, 9.201, 22.571], [7.651, 5.294, 20.769], [9.441, 1.227, 22.381], [9.062, 7.865, 18.432], [7.688, 6.428, 24.317], [4.41, 5.278, 20.753], [3.633, 3.905, 19.506], [1.701, 5.7, 15.882], [5.683, 3.141, 18.975], [4.19, 3.623, 24.378], [7.635, 3.917, 19.077], [2.57, 0.933, 20.114], [5.846, 6.654, 20.248], [3.739, 7.72, 16.71], [4.459, 9.329, 17.851], [3.235, 2.279, 16.464], [0.943, 3.048, 16.755], [10.293, 4.271, 14.203], [1.253, 9.937, 14.411], [0.75, 4.882, 17.72], [9.661, 1.356, 16.734], [7.554, 6.294, 16.748], [9.942, 5.01, 11.865], [9.55, 5.235, 19.083], [6.111, 0.134, 18.746], [10.028, 8.351, 14.462], [2.018, 7.805, 13.92], [3.429, 3.728, 15.048], [3.617, 0.894, 18.191], [5.424, 4.014, 14.226], [1.32, 5.786, 12.701], [7.727, 0.777, 16.02], [9.057, 6.387, 13.373], [2.204, 9.355, 19.113], [5.298, 10.129, 16.104], [9.367, -0.065, 18.66], [7.534, 7.644, 15.097]]}, "notes_on_the_results": {"known_limit": "Where our DFT code holds a lanthanide's 4f shell in the core, it uses pslibrary's PAW files with an added f projector. That projector was set by agreement with VASP, so a repeat in VASP isn't wholly independent. "}, "run_times": ["melt and quench of 2 cells with the learned potential PET-MAD, 64 runs (168 atoms): 2,068 to 5,717 s each on 4 vCPUs (AMD EPYC, Intel Xeon).", "r²SCAN relaxation in our DFT code, 128 runs (168 atoms): 324 to 1,745 s each on 16 vCPUs (AMD EPYC, Intel Xeon).", "HSE06 single point in our DFT code, 4 runs (168 atoms): 558 to 1,203 s each on 16 vCPUs (AMD EPYC, Intel Xeon)."]}